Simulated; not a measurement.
{"kind": "the pinning of a ferroelectric domain wall by a point defect", "material": "AlN", "phase": "wurtzite (P6₃mc), whose non-polar parent has flat hexagonal layers. That phase is assumed, and needn't be the stable one, nor switch in practice", "condition": "on its own relaxed lattice", "wall": "180° wall on (21-30), an IDB* with a kink every 2½ cells, whose step moves those kinks", "defect": "Mg in place of Al paired with Hf in place of Al, neutral", "site": "at (0.333, 0.667, 0) and (−0.667, −0.333, 0) of the non-polar parent's cell", "method": "Plane-wave PAW DFT at 0 K, with no applied field and no zero-point energy, in our DFT code, whose builds are named with the runs below. The main method is r²SCAN+rVV10, on whose forces the structures were relaxed. The periodic cell has 216 sites and two walls, and is 27 Å long. Its vectors are held at the clean cell's, midway through a step. The defect repeats every 8.2 Å along the wall, one to 82 Å², and every energy is for that area. One wall was put at 8 places, 1.0 Å apart. At each, the defect began on its own site, wherever the switching had carried that, and its diffusion wasn't searched. Deep in a domain the defect lies 8.3 Å or more from either wall. Each time DFT relaxed it, the learned potential PET-MAD then relaxed 11 shaken copies, and DFT tried the lowest other forms that it found, and those from the wall's other places, if any. A wall's stated distance leaves out any slide or lean of under a fifth of a step. At its lowest place, the host's moves and any empty site count from a clean cell whose wall lies only about there, which can shift them by 0.1 Å or more. A climbing elastic band joins each place to the next. It began on the clean wall's path, and on another too where PET-MAD found a lower one from other orders of the moving rows. The values in r²SCAN, PBEsol, LDA and HSE06 are single points on the main method's structures, stretched to each one's own lattice, which tend to agree better than separate relaxations would. VASP 6.6.1 repeated the main method's points, with its own PAW potentials at 600 eV, and a roughly converged run put another spin state of one structure 4.9 eV higher. Our DFT code's energies are on a shifted 2×2×1 k-mesh, at a cutoff of 540 eV (510 in HSE06). Its search for lower electronic states was on for each of those points, which were closed shells, without spin.", "numerical_checks": "For 55 cases in AlN, GaN and ZnO, a cell of 1.5 or 2 times the area, with longer columns, changed 54 bindings by 0.012 eV on average (7% of their mean size, and 0.15 eV at most, though some under 0.04 eV rose by half or more), and one by 0.22 eV, or 46% (GaN's N vacancy with a charge of +3, which took another form in the wider cell). But the barrier through the defect, less the clean wall's, fell in 46 of the 47 that have one, on average by about 100% of its mean size, and in nine enough to change its sign. For three defects in PbTiO₃, at 2.25 times the area, those two changes were 27% and 87%. For six at HfO₂'s Pbca wall, at twice the area, they were 7% and 104%, and for a charged vacancy the second changed sign. At another of HfO₂'s (010) walls three bindings fell by 8 to 38%, most for a charged vacancy that had held the wall partway through a step. So barriers, and such bindings, hold only for the cell that is named. Other walls of fluorites, and the niobates, hadn't been compared so. In 16 cases VASP's bindings on the same structures differed by 4% on average. Three times as many shaken copies changed none of 15 defects in AlN, HfO₂ and PbTiO₃ by over 1 meV, but shakes can miss a lower form altogether. Only fluorites can have had such starts, and the method says if they did. ", "series": ["The 180° wall on (21-30), an IDB* with a kink every 2½ cells, whose step moves those kinks, in AlN, on its own relaxed lattice, with a defect at (0.333, 0.667, 0) and (−0.667, −0.333, 0) of the non-polar parent's cell, in a supercell of 216 sites, changing the defect"], "lab_check": "No measured barrier or binding energy was found, nor any directly measured wall energy, so those are unchecked. The main method met five of six marks on walls' structure and gap, which were set beforehand. At GaN's (10-10) wall one domain's Ga layers lie 7.5 pm along c from the other's N layers, against a measured 8 ± 1 (7% less), and the wall expands by 4.7 pm, against 0 ± 4, which is the miss (1.7% of the planes' spacing; Labat et al., doi:10.1021/acsnano.5b03857). That plane is lower than (11-20), as is seen. The gap there is unchanged within 0.4%, where luminescence suggests a fall of 0.55% (arXiv:1607.04036). That met its mark only barely, so small changes of a gap shouldn't be trusted. In GaN with 31% Sc, the steps between facing columns are 2% larger for the metals, and 15% smaller for N, than those imaged in a film that its authors modelled at that share (arXiv:2312.08645).", "frame": "The wall lies in the xy plane, with the domain A above it and B below, and a step moves it upwards, so that B grows. From the non-polar parent, A's cations are shifted against its anions towards +x, and B's towards −x, and at a 90° wall both towards +z as well. A row is a line of atoms along x.", "meanings": "The binding energy is how far the lowest of the wall's places lies below the defect deep in the domain that it prefers. It's about zero or negative for a defect that repels the wall. The highest climb is the largest rise from any place to a later one as the wall passes, where steps beyond those calculated are taken to have the clean barrier.", "binding_energy_eV": {"r²SCAN+rVV10": 0.044, "r²SCAN": 0.039, "PBEsol": 0.062, "LDA": 0.065, "HSE06": 0.049, "r²SCAN+rVV10 in VASP": 0.039}, "energy_deep_in_B_less_that_deep_in_A_eV": {"r²SCAN+rVV10": 0.0, "r²SCAN": 0.0, "PBEsol": 0.0, "LDA": 0.0, "HSE06": 0.0, "r²SCAN+rVV10 in VASP": -0.001}, "clean_wall's_barrier_eV": {"r²SCAN+rVV10": 1.025, "r²SCAN": 1.027, "PBEsol": 0.94, "LDA": 0.976, "HSE06": 1.011, "r²SCAN+rVV10 in VASP": 1.038}, "highest_climb_to_pass_the_defect_upwards_and_downwards_eV": {"r²SCAN+rVV10": [1.197, 1.153], "r²SCAN": [1.2, 1.161], "PBEsol": [1.122, 1.06], "LDA": [1.152, 1.087], "HSE06": [1.196, 1.147], "r²SCAN+rVV10 in VASP": [1.207, 1.168]}, "agreement": "The methods agree on the sign of the defect's binding energy to the wall, and span 40% of the largest value. The methods agree on the sign of the highest climb to pass the defect, in the harder direction, less the clean wall's barrier, and span 7% of the largest value.", "as_the_wall_passes": {"states": ["defect deep in A", "wall 3.9 Å below the pair's middle", "top of band 1", "wall 2.9 Å below the pair's middle", "top of band 2", "wall 1.9 Å below the pair's middle", "top of band 3", "wall 0.8 Å below the pair's middle", "top of band 4", "wall 0.2 Å above the pair's middle", "top of band 5", "wall 1.2 Å above the pair's middle", "top of band 6", "wall 2.2 Å above the pair's middle", "top of band 7", "wall 3.2 Å above the pair's middle", "defect deep in B"], "energies_eV": {"r²SCAN+rVV10": [0.0, 0.008, 1.021, 0.023, 1.061, -0.001, 0.829, 0.09, 1.015, -0.044, 1.02, 0.036, 0.99, 0.002, 1.153, 0.09, 0.0], "r²SCAN": [0.0, 0.008, 1.022, 0.029, 1.07, 0.006, 0.843, 0.097, 1.02, -0.039, 1.027, 0.04, 1.004, 0.007, 1.161, 0.091, 0.0], "PBEsol": [0.0, 0.002, 0.929, 0.009, 0.961, -0.019, 0.742, 0.065, 0.904, -0.062, 0.916, 0.016, 0.893, -0.008, 1.06, 0.086, 0.0], "LDA": [0.0, 0.004, 0.967, 0.008, 0.997, -0.019, 0.769, 0.066, 0.939, -0.065, 0.951, 0.015, 0.92, -0.011, 1.087, 0.087, 0.0], "HSE06": [0.0, 0.004, 0.999, 0.01, 1.035, -0.015, 0.794, 0.075, 0.988, -0.049, 1.002, 0.033, 0.983, 0.002, 1.147, 0.09, 0.0], "r²SCAN+rVV10 in VASP": [0.0, 0.009, 1.034, 0.016, 1.069, -0.005, 0.832, 0.089, 1.035, -0.04, 1.034, 0.041, 1.006, 0.006, 1.167, 0.092, -0.001]}}, "in_r²SCAN+rVV10": {"clean_wall_energy_mJ_per_m2": 292, "single_domain": {"lattice_Å": {"a": 3.104, "c": 4.973}, "change_of_polarisation_as_the_wall_passes_by_Berry_phases_µC_per_cm2": 269.7}, "deep_in_A": {"Mg in place of Al": {"distances_to_the_nearest_counter_ions_Å": [1.99, 2.01, 2.04, 2.04, 3.07], "Bader_charge": 1.69}, "Hf in place of Al": {"distances_to_the_nearest_counter_ions_Å": [1.97, 2.03, 2.04, 2.05, 2.96], "Bader_charge": 2.32}, "from_the_first_part_to_the_second_Å": [-0.04, 0.61, -3.14], "furthest_move_of_a_host_atom": "N, by 0.17 Å"}, "deep_in_B": {"Mg in place of Al": {"distances_to_the_nearest_counter_ions_Å": [1.99, 2.01, 2.04, 2.04, 3.07], "Bader_charge": 1.69}, "Hf in place of Al": {"distances_to_the_nearest_counter_ions_Å": [1.97, 2.03, 2.04, 2.05, 2.96], "Bader_charge": 2.32}, "from_the_first_part_to_the_second_Å": [0.04, 0.61, -3.14], "furthest_move_of_a_host_atom": "N, by 0.17 Å"}, "at_the_lowest_of_the_wall's_places": {"Mg in place of Al": {"distances_to_the_nearest_counter_ions_Å": [1.97, 1.99, 2.02, 2.1, 3.05], "Bader_charge": 1.69}, "Hf in place of Al": {"distances_to_the_nearest_counter_ions_Å": [1.96, 2.01, 2.04, 2.05, 2.97], "Bader_charge": 2.32}, "from_the_first_part_to_the_second_Å": [-0.61, 0.6, -3.21], "furthest_move_of_a_host_atom": "N, by 0.18 Å"}}, "from_the_last_filled_level_to_the_first_empty_one_on_the_k-mesh_deep_in_A_deep_in_B_and_at_the_lowest_place_eV": {"r²SCAN+rVV10": [4.74, 4.74, 4.72], "HSE06": [5.6, 5.59, 5.58], "with_the_walls_and_no_defect": {"r²SCAN+rVV10": 5.59, "HSE06": 6.35}}, "structure_in_r²SCAN+rVV10": {"about": "The atoms within 3.9 Å of the first-named part of the defect at the lowest of the wall's places, in Å from it.", "atoms": ["Mg 0.000 0.000 0.000", "N -0.620 -1.267 1.378", "N -0.609 1.878 0.240", "N -0.003 -0.703 -1.893", "N 2.094 -0.009 -0.108", "Al 1.886 -0.627 -1.824", "Al -2.465 -1.187 1.271", "Al 0.014 -0.612 2.974", "Al -2.462 1.765 0.226", "Al 0.014 2.346 1.933", "N -3.053 0.001 -0.083", "Al 2.524 -1.178 1.254", "Al 0.014 -2.931 0.948", "Al 2.535 1.742 0.240", "Al 0.055 2.998 -1.038", "Al -0.654 -2.372 -2.209", "Hf -0.614 0.605 -3.212", "N -0.566 1.161 3.288", "N 1.920 -0.595 2.950", "N 1.919 2.338 1.926", "N 1.916 -2.935 0.916", "N -0.561 -3.510 -0.753", "N 1.967 2.941 -1.093", "Al -3.193 -0.624 -1.833", "N -0.032 2.499 -2.867"]}, "run_times": ["r²SCAN+rVV10 relaxation of the unit cell in our DFT code, with starts or steps proposed by the learned potential PET-MAD, and its Berry phases (4 atoms): 26 s on 8 vCPUs (AMD EPYC).", "r²SCAN+rVV10 relaxations and elastic bands of a clean wall in our DFT code, with starts or steps proposed by the learned potential PET-MAD (108 atoms): 710 s on 8 vCPUs (AMD EPYC).", "r²SCAN+rVV10 single points in our DFT code, with a search for lower electronic states, 2 runs (108 to 216 atoms): 142 to 404 s each on 8 vCPUs (AMD EPYC).", "r²SCAN+rVV10 relaxations and elastic bands of the clean wall in the defect's cell, in our DFT code, with starts or steps proposed by the learned potential PET-MAD (216 atoms): 2,170 s on 16 vCPUs (AMD EPYC).", "r²SCAN+rVV10 relaxations of the defect with the wall at one place, in our DFT code, with starts or steps proposed by the learned potential PET-MAD, 10 runs (216 atoms): 123 to 254 s each on 16 vCPUs (AMD EPYC).", "r²SCAN+rVV10 relaxations in our DFT code, where the defect's forms at the wall's places differed, from each other's (216 atoms): 83 s on 16 vCPUs (AMD EPYC).", "r²SCAN+rVV10 elastic bands of one step of the wall, in our DFT code, with starts or steps proposed by the learned potential PET-MAD, 7 runs (216 atoms): 835 to 1,294 s each on 16 vCPUs (AMD EPYC, Intel Xeon).", "r²SCAN relaxation of the unit cell in our DFT code, with starts or steps proposed by the learned potential PET-MAD, and its Berry phases (4 atoms): 22 s on 8 vCPUs (AMD EPYC).", "r²SCAN single points in our DFT code, with a search for lower electronic states (216 atoms): 356 s on 8 vCPUs (AMD EPYC).", "PBEsol relaxation of the unit cell in our DFT code, with starts or steps proposed by the learned potential PET-MAD, and its Berry phases (4 atoms): 20 s on 8 vCPUs (AMD EPYC).", "PBEsol single points in our DFT code, with a search for lower electronic states (216 atoms): 223 s on 8 vCPUs (AMD EPYC).", "LDA relaxation of the unit cell in our DFT code, with starts or steps proposed by the learned potential PET-MAD, and its Berry phases (4 atoms): 17 s on 8 vCPUs (AMD EPYC).", "LDA single points in our DFT code, with a search for lower electronic states (216 atoms): 212 s on 8 vCPUs (AMD EPYC).", "HSE06 relaxation of the unit cell in our DFT code, with starts or steps proposed by the learned potential PET-MAD (4 atoms): 19 s on 8 vCPUs (AMD EPYC).", "HSE06 single points in our DFT code, with a search for lower electronic states, 2 runs (216 atoms): 95 to 198 s each on one H200.", "r²SCAN+rVV10 single points in our DFT code, with a search for lower electronic states (216 atoms): 1,734 s on 16 vCPUs (AMD EPYC).", "r²SCAN single points in our DFT code, with a search for lower electronic states (216 atoms): 2,183 s on 16 vCPUs (Intel Xeon).", "PBEsol single points in our DFT code, with a search for lower electronic states (216 atoms): 538 s on 16 vCPUs (AMD EPYC).", "LDA single points in our DFT code, with a search for lower electronic states (216 atoms): 454 s on 16 vCPUs (AMD EPYC)."]}